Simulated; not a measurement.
{"film": "amorphous InGaZnO₄ of low density (5.53 g/cm³)", "defect": "an oxygen vacancy", "method": "Plane-wave PAW DFT in VASP 6.6.1, with the potentials In_d, Ga_d_GW, Zn, O and H, at 450 eV, in a periodic amorphous cell of about 72 metal atoms, made self-consistent at the one k-point (¼, ¼, ¼). Each run begins with a rough one in PBEsol, which in a charged cell gives a BRMIX warning, as it starts from neutral atoms. Every run is a single point at a structure that r²SCAN relaxed in our DFT code, in a cell that a learned potential had quenched. A defect's structure is a minimum from a search about one site. It needn't be the lowest there, nor its charge the stable one. The cell has one defect for about 100 O, and a uniform background cancels any charge. Its O are matched to the perfect film's by the least movement, which also names any vacant site, and a distance from the defect is from the nearest of that site and its H. The O K edge is the absorption of X-rays by one O's 1s electron, in the dipole approximation, as the mean of three polarisations. The cell is made self-consistent, without spin, with a whole 1s electron or half of one taken from that O and from the cell, in the meta-GGA r²SCAN or LAK. With that density held, the empty levels are found at four special k-points. A line's energy is its level, plus the cost in total energy of the whole hole in the same functional, plus one constant for each method, which puts crystalline ZnO's highest peak at 537.6 eV, the median of seven published spectra, which span 1.1 eV. Lines are Gaussians, 1 eV wide at half height, and there are no vibrations or excitations of a second electron. Everything is for 528 to 548 eV. The edge is where the cross-section first reaches 0.25 Mb, the mean energy is weighted by it, and a peak is a maximum that stands out by 3% of the highest. An initial-state shift is the depth of r²SCAN's 1s level with no hole, less the mean in the perfect cell. For that, the levels of the half of the atoms that lie furthest from the defect are aligned with the perfect cell's. The O is the hydroxyl's, or at a vacancy the one within 4 Å whose level the vacancy changes most, up or down. It's compared with the O at the same site of the perfect film. A film's spectrum would be the mean over all its O. In, Ga and Zn count as bonded to O within 2.65, 2.35 and 2.5 Å, and to H within 2.45, 2.2 and 2.25, and H to O within 1.3.", "film's_making": "The film is modelled by 8 cubic, periodic and stoichiometric cells of 168 atoms, with no surface and no hydrogen of their own. A learned potential cooled each from a melt, at 10 K/ps from 1,900 to 700 K, in a swollen box that it then released, which left it less dense, with wider voids. r²SCAN relaxed the cells to zero pressure, though a cube keeps a shear stress of about 1 GPa, and aged them: it put a vacancy (neutral, and +2) or a proton at each O, or a hydride beside each metal atom, relaxed, undid that and relaxed again, and kept any form that was over 0.04 eV lower with no O–O or metal–metal bond. A wider search can still find lower ones. A sputtered or ALD film isn't made so, and its structure may differ.", "known_errors": "At three sites in r²SCAN with a whole hole, a 3×3×3 mesh in place of the four k-points changed the cross-section by 1% on average, and moved the edge and peaks by at most 0.1 eV, though a faint peak can come or go. No larger cell was tried, and no second code has repeated a spectrum.", "lab_check": "Six measured peaks of crystalline β-Ga₂O₃, In₂O₃ and Mg(OH)₂ were compared with our nearest ones. On the scale that we had fixed beforehand, from the highest peaks of ZnO and MgO, r²SCAN's with a whole hole were 1.0 eV off on average, or 30% of the peaks' spacing, which misses our bar of 15%. That matched different peaks of MgO, so after seeing the spectra we set the scale here on ZnO alone. On it the miss is 0.5 eV (15%) with a whole hole in either functional, which is no fresh test. Half a hole does as well on the oxides, but gives no separate first peak in the hydroxide. The heights weren't checked, and we found no measured spectrum of a film like these or of a defect.", "series": "O K edges: oxygen vacancies in amorphous InGaZnO₄ of low density (5.53 g/cm³)", "cell": {"name": "cell 1, site 110", "atoms_with_no_defect": "In24 Ga24 Zn24 O96", "side_Å": 13.11, "film's_density_g/cm³": 5.53}, "charge": "0", "metals_about_the_vacant_site_in_the_perfect_film": "InGaZn", "atoms_within_4_Å_of_the_defect_or_described_below,_by_their_numbers_in_this_cell,_xyz_in_Å": "the vacant site: 0.00 0.00 0.00; Ga 33: -0.06 0.68 1.41; In 21: 1.66 -0.67 -0.34; Zn 53: -1.33 1.00 -0.83; O 90: -1.70 1.57 1.13; O 110: 0.14 2.17 -1.40; O 122: -0.05 -0.57 2.71; O 156: -1.92 -0.46 -1.99; O 113: 1.21 1.99 1.71; O 100: 1.32 -2.63 0.42; Zn 70: 1.28 2.83 -0.04; Zn 52: -0.23 -0.85 -3.02; O 116: 1.55 -1.30 -2.49; O 131: 3.13 -0.35 1.47; In 23: 0.81 -2.50 2.51; O 144: -2.65 2.14 -1.69; O 73: 3.77 -0.60 -1.01", "about_this_form": ["The film doesn't go back once this defect is undone, so its changes include a lasting rearrangement."], "O": "atom 113", "is": "the most changed O within 4 Å", "neighbours_(and_how_many_O_each_metal_has)": "Ga at 1.85 Å (3 O), Zn at 1.94 Å (4 O), In at 2.12 Å (6 O)", "from_the_defect_Å": 2.89, "in_the_perfect_film": "Ga at 1.90 Å (4 O), Ga at 1.94 Å (5 O), Zn at 1.99 Å (4 O), In at 2.24 Å (6 O)", "moved_from_there_Å": 0.16, "initial-state_shift_in_r²SCAN_eV": -0.36, "of_which_the_change_from_the_perfect_film_eV": -0.75, "absorption_in_the_perfect_film": {"cross-section_in_Mb_at_every_0.5_eV_from_528_eV": {"r²SCAN, whole hole": "0.00 0.00 0.00 0.00 0.00 0.00 0.00 0.02 0.06 0.18 0.41 0.68 0.85 0.84 0.77 0.78 0.89 0.95 1.04 1.14 1.03 0.88 0.82 0.76 0.70 0.66 0.60 0.50 0.44 0.44 0.43 0.38 0.34 0.33 0.34 0.35 0.32 0.28 0.27 0.29 0.31", "r²SCAN, half a hole": "0.00 0.00 0.00 0.00 0.00 0.00 0.02 0.05 0.11 0.23 0.43 0.62 0.68 0.65 0.66 0.76 0.84 0.92 1.08 1.21 1.24 1.16 1.08 1.00 0.96 0.92 0.79 0.66 0.64 0.63 0.55 0.48 0.44 0.44 0.44 0.40 0.34 0.33 0.33 0.34 0.36", "LAK, whole hole": "0.00 0.00 0.00 0.00 0.00 0.00 0.00 0.02 0.08 0.22 0.44 0.66 0.76 0.77 0.76 0.83 0.91 0.92 0.99 1.05 0.97 0.87 0.79 0.71 0.64 0.61 0.56 0.48 0.45 0.47 0.44 0.38 0.33 0.32 0.33 0.34 0.30 0.28 0.27 0.28 0.30"}, "peaks_in_eV_(and_Mb)": {"r²SCAN, whole hole": "534.2 (0.86), 537.5 (1.14)", "r²SCAN, half a hole": "533.9 (0.68), 537.8 (1.24)", "LAK, whole hole": "537.4 (1.05)"}, "edge_eV": {"r²SCAN, whole hole": 532.67, "r²SCAN, half a hole": 532.55, "LAK, whole hole": 532.59}, "mean_energy_eV": {"r²SCAN, whole hole": 538.84, "r²SCAN, half a hole": 539.25, "LAK, whole hole": 538.83}}, "absorption_with_the_defect": {"cross-section_in_Mb_at_every_0.5_eV_from_528_eV": {"r²SCAN, whole hole": "0.00 0.00 0.00 0.00 0.01 0.05 0.14 0.24 0.34 0.51 0.71 0.75 0.66 0.62 0.72 0.84 0.87 0.87 0.80 0.75 0.66 0.58 0.59 0.62 0.69 0.70 0.57 0.48 0.48 0.43 0.38 0.36 0.38 0.40 0.38 0.33 0.32 0.34 0.34 0.34 0.33", "r²SCAN, half a hole": "0.00 0.00 0.00 0.01 0.05 0.12 0.19 0.27 0.39 0.53 0.65 0.70 0.66 0.66 0.78 0.85 0.89 0.93 0.99 0.93 0.78 0.72 0.73 0.80 0.87 0.83 0.72 0.68 0.60 0.50 0.45 0.46 0.48 0.47 0.41 0.39 0.40 0.40 0.39 0.37 0.38", "LAK, whole hole": "0.00 0.00 0.00 0.00 0.02 0.07 0.16 0.24 0.34 0.51 0.70 0.71 0.62 0.60 0.72 0.83 0.84 0.81 0.75 0.72 0.62 0.57 0.58 0.60 0.65 0.65 0.54 0.48 0.47 0.42 0.38 0.36 0.37 0.38 0.36 0.32 0.31 0.33 0.34 0.33 0.33"}, "peaks_in_eV_(and_Mb)": {"r²SCAN, whole hole": "533.3 (0.76), 536.3 (0.87), 540.3 (0.71), 544.5 (0.40)", "r²SCAN, half a hole": "533.5 (0.70), 537.1 (1.00), 540.1 (0.87), 544.1 (0.49)", "LAK, whole hole": "533.2 (0.74), 535.8 (0.84), 540.2 (0.67), 544.4 (0.38)"}, "edge_eV": {"r²SCAN, whole hole": 531.57, "r²SCAN, half a hole": 531.4, "LAK, whole hole": 531.56}, "mean_energy_eV": {"r²SCAN, whole hole": 538.63, "r²SCAN, half a hole": 538.81, "LAK, whole hole": 538.6}}, "change_from_the_perfect_film_eV": {"edge": {"r²SCAN, whole hole": -1.11, "r²SCAN, half a hole": -1.15, "LAK, whole hole": -1.03}, "mean energy": {"r²SCAN, whole hole": -0.21, "r²SCAN, half a hole": -0.44, "LAK, whole hole": -0.23}}, "run_times": ["r²SCAN ground state, with core levels and field gradients, in VASP, 2 runs (167 to 168 atoms): 844 to 1,008 s each on 16 vCPUs (AMD EPYC).", "r²SCAN single point with a core hole, and its absorption at that density, in VASP, 2 runs (167 to 168 atoms): 1,871 to 2,518 s each on 16 vCPUs (AMD EPYC, Intel Xeon).", "r²SCAN single point with half a core hole, and its absorption at that density, in VASP, 2 runs (167 to 168 atoms): 1,438 to 2,178 s each on 16 vCPUs (AMD EPYC, Intel Xeon).", "LAK single point with a core hole, and its absorption at that density, in VASP, 2 runs (167 to 168 atoms): 1,572 to 2,616 s each on 16 vCPUs (AMD EPYC, Intel Xeon).", "LAK ground state, with core levels and field gradients, in VASP, 2 runs (167 to 168 atoms): 814 to 863 s each on 16 vCPUs (AMD EPYC)."]}